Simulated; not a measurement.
{"formula": "Mn3Sb4(N2H4)2(OH)2S8", "space_group": "P-1", "property": "effective masses", "method": {"name": "r²SCAN+rVV10 without spin–orbit coupling or phonons, as the bare bands' conductivity masses, averaged over each edge's carriers at 300 K", "program": "The DFT code and BoltzTraP2 26.3.1", "known_error": "We have no test on magnets or on bands as narrow as its holes', whose masses depend strongly on the functional, and whose real carriers often hop as small polarons."}, "notes": ["A carrier's mass is the harmonic mean over directions.", "The distance to the next band is the least at one k-point, among the states within 0.1 eV of the edge.", "The moments are held in their order, which a real crystal may have lost at 300 K. Another order, even of nearly the same energy, can halve or double a heavy mass.", "Values are capped at 50 mₑ. A heavier mass is only rough, and the interpolation's noise can make it far too light.", "The remaining notes are on the crystal's structure and ground state.", "Without a U, the gap in r²SCAN+rVV10 of a compound with moments on an open d shell can be several times too narrow.", "r²SCAN+rVV10 can choose the wrong magnetic order, or give one to a crystal that really has none."], "caution": "Some of these results are doubtful; see the notes after them.", "values": {"electron_mass_mₑ": 0.83, "electron_masses_by_direction_mₑ": {"at 8° from a": 0.31, "at 13° from the normal to the ac plane": 2.9, "normal to the ab plane": 41}, "electron_mass_within_layers_mₑ": 3.5, "electron_density_of_states_mass_mₑ": 2.1, "effective_density_of_conduction_states_at_300_K_per_cm3": 7.8e+19, "distance_to_the_next_conduction_band_of_its_spin_eV": 0.32, "hole_mass_mₑ": 41, "hole_masses_by_direction_mₑ": {"at 2° from b": 16, "at 8° from [10−1]": "over 50", "at 31° from the normal to the bc plane": "over 50"}, "hole_mass_within_layers_mₑ": 29, "hole_density_of_states_mass_mₑ": 12, "effective_density_of_valence_states_at_300_K_per_cm3": 1e+21, "distance_to_the_next_valence_band_of_its_spin_eV": 0.06}, "structure": {"cell": {"a": 6.058, "b": 6.287, "c": 12.287, "alpha": 80.98, "beta": 90.21, "gamma": 82.8}, "sites": [["Mn", "1a", 0, 0, 0], ["Mn", "2i", 0.0584, 0.4711, 0.1297], ["Sb", "2i", 0.1604, 0.2267, 0.4603], ["Sb", "2i", 0.3616, 0.7349, 0.3012], ["O", "2i", 0.1343, 0.2992, 0.9957], ["N", "2i", 0.1995, 0.9309, 0.8525], ["N", "2i", 0.2423, 0.7044, 0.8408], ["H", "2i", 0.1139, 0.0085, 0.7827], ["H", "2i", 0.3142, 0.6947, 0.7661], ["H", "2i", 0.2916, 0.2787, 0.9777], ["H", "2i", 0.3476, 0.9939, 0.8523], ["H", "2i", 0.3606, 0.6325, 0.899], ["S", "2i", 0.0094, 0.3798, 0.6865], ["S", "2i", 0.2325, 0.8236, 0.5526], ["S", "2i", 0.2702, 0.1354, 0.2717], ["S", "2i", 0.3565, 0.7327, 0.1016]], "relaxed_in": "r²SCAN+rVV10", "starting_structure": "a calculated one from the Materials Cloud three-dimensional crystals database, as copied in the data set Massive Atomic Diversity"}, "ground_state": {"method": "r²SCAN+rVV10", "program": "dft", "energy_above_hull_meV_per_atom": 72, "magnetic_order": "antiferromagnetic"}, "notes_on_the_results": {"notes": ["Holes: 15.7 mₑ at 2° from b, 160 at 8° from [10−1] and 380 at 31° from the normal to the bc plane, with a harmonic mean of 41.3. Within the layers the mass runs from 15.7 mₑ at 2° from b to 190 at 3° from the normal to the ab plane, with a harmonic mean of 28.9, or 23.9 with the heavier counted as 50. Their density-of-states mass, with all bands and valleys, is 11.7 mₑ. At the edge's own wavevector, the next band of its spin lies 0.09 eV lower. Among the states within 0.1 eV of the edge, that vertical distance falls to about 0.06 eV.", "The gap of these bands, 1.14 eV, is well under HSE06's, 2.12, so their edges may be other states than the real ones, or have other shapes.", "The magnetic cell is twice as large as the crystal's primitive cell. That folds the bands, so the next band can be the same one, brought from another wavevector."]}, "run_times": {"this_property": ["r²SCAN+rVV10 single point with band energies, 5 runs (62 atoms, 48 k-points, spin-polarised): from 2.2 min (bands at 37 k-points) to 8.4 min (bands at 320 k-points) on 16 vCPUs (AMD EPYC), summing to 31 min.", "BoltzTraP2, band interpolation and Boltzmann transport (62 atoms, 14 bands, 542 irreducible k-points): 6 s on 4 vCPUs (AMD EPYC).", "Together these used 8.3 vCPU-hours."]}}